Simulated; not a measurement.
{"formula": "BaLaMg2Rh", "space_group": "P4/mmm", "property": "electric field gradients and quadrupole couplings", "method": {"name": "r²SCAN", "program": "dft", "known_error": "In our tests on 74 crystals, 83 quadrupole couplings of various elements lay typically 10% from the measured ones, and within 25% four times in five, though small ones can be far off."}, "notes": ["The gradients are for atoms at rest. Vzz is the tensor's principal value of largest size. A coupling is the size of eQVzz/h, for the isotope's tabulated quadrupole moment Q (Stone, IAEA, INDC(NDS)-0833, 2021)."], "caution": "Some of these results are doubtful; see the notes after them.", "values": {"sites": {"Ba": {"Vzz_1e21_V_per_m2": -2.39, "asymmetry": 0.0, "isotope": "137Ba", "quadrupole_coupling_size_MHz": 13.6, "highest_NQR_line_MHz": 6.82}, "La": {"Vzz_1e21_V_per_m2": -5.96, "asymmetry": 0.0, "Vzz_axis": "along c (towards a neighbouring Rh)", "isotope": "139La", "quadrupole_coupling_size_MHz": 29.7, "highest_NQR_line_MHz": 6.36}, "Mg": {"Vzz_1e21_V_per_m2": -3.33, "asymmetry": 0.26, "isotope": "25Mg", "quadrupole_coupling_size_MHz": 16.0, "highest_NQR_line_MHz": 4.75}, "Rh": {"Vzz_1e21_V_per_m2": 20.4, "asymmetry": 0.0}}}, "structure": {"cell": {"a": 5.383, "c": 5.258}, "sites": [["Ba", "1a", 0, 0, 0], ["La", "1c", 0.5, 0.5, 0], ["Mg", "2e", 0, 0.5, 0.5], ["Rh", "1d", 0.5, 0.5, 0.5]], "relaxed_in": "r²SCAN", "starting_structure": "a calculated one from the Alexandria database"}, "ground_state": {"method": "r²SCAN", "program": "dft", "energy_above_hull_meV_per_atom": 41, "magnetic_order": "none"}, "notes_on_the_results": {"notes": ["At Ba, Mg and Rh, a coarser mesh of k-points may change the gradient by up to a quarter, or by 0.04 × 10²¹ V/m² where it is small."]}, "run_times": {"this_property": ["r²SCAN single point with electric field gradients, 2 runs (5 atoms): 25 s (1,152 k-points) and 42 s (2,592 k-points) on 4 vCPUs (Intel Xeon)."]}}